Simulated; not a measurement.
{"material": "amorphous C₇₂H₂₈ at 2.498 g/cm³", "family": "covalent amorphous films", "design": {"base": "C", "second": "H", "second_percent": 28, "third": null, "third_percent": 0, "fourth": null, "fourth_percent": 0, "packing": 88}, "nominal_atomic_percent": {"C": 72.0, "H": 28.0}, "method": "One cell of this glass, which learned potentials quenched from the melt and DFT then relaxed. One cell's values scatter about the glass's. Springs hindered gas molecules from forming while it was hot, and where there is Si they also hinder any O from bonding to C or H. The density is an input. So fast a quench leaves far more dangling bonds than a real film has, and the composition may really crystallise or unmix. VASP then calculated the cells in r²SCAN+rVV10 at one k-point, without spin. A cell counts as relaxed if no force is over 0.15 eV/Å. A learned potential proposes how the ions follow a strain or a field, and directions in which it slides are pinned. That can leave one cell's modulus a fifth too high. The moduli are Voigt's averages, an upper bound. Neighbours are counted within 0.4 Å of the sum of their covalent radii but not across four-membered rings, and their means are over the atoms other than hydrogen. The mean bond length averages each kind of bond's median, and leaves out bonds to hydrogen. The formation energy is from the elements' crystals and molecules, whose runs had their own cutoff and k-meshes, with no correction. The electrons' responses are plain r²SCAN's. The spectrum is of independent electrons on a finer mesh, with the empty bands raised by HSE06's shift. The index is at 633 nm, from ε∞ in a finite field, with that spectrum's dispersion. A defect's absorption can pull a cell's index below √ε∞.", "check_against_measurements": {"summary": "Against measurements on deposited films, at their measured densities, this method's mean error, and its root-mean-square error in a change, were: Young's modulus 15% high and 31% (9 cases, and 4 with no value); index 31% high and 76% (10 cases, and 7 with no value); dielectric constant κ 4% low and 23% (13 cases, and 1 with no value). Over amorphous materials of all sorts, they were 1% high and 2% for 50 bond lengths, and 1% high and 13% for 53 coordination numbers. The index did no better than predicting no change. No formation energy or thermal conductivity was compared.", "properties": {"Young's modulus": {"bar": "missed, with an error in a change of 31%, against a bar of 22% and 143% for predicting no change", "least_change_taken_as_resolved": "37%"}, "dielectric constant κ": {"bar": "missed, with an error in a change of 23%, against a bar of 15% and 40% for predicting no change", "least_change_taken_as_resolved": "27%"}, "mean bond length": {"bar": "missed, with an error in a change of 2.7% among films, against a bar of 2% and 22% for predicting no change", "least_change_taken_as_resolved": "4%"}, "mean coordination number": {"bar": "missed, with an error in a change of 13% (15% among films), against a bar of 10% and 69% for predicting no change", "least_change_taken_as_resolved": "17%"}}, "failed": {"refractive index": "an error in a change of 76%, against a bar of 3.5% and 18% for predicting no change"}}, "atoms_in_the_cell": {"C": 88, "H": 34}, "density_g_per_cm3": 2.498, "youngs_modulus_gpa": 416.597, "mean_coordination": 3.545, "mean_bond_length_angstrom": 1.499, "formation_energy_ev_per_atom": 0.297, "pressure_gpa": 14.374, "bulk_modulus_gpa": 253.112, "shear_modulus_gpa": 169.945, "hse06_gap_between_levels_at_gamma_ev": 0.538, "failures": ["It gave no response to a field. The electrons didn't reach self-consistency."], "structure_from_the_learned_potential": {"cubic_cell_side_angstrom": 8.985, "positions_angstrom": {"C": [[2.13, 0.915, 6.783], [4.423, 0.004, 6.569], [5.259, 7.935, 6.247], [8.555, 1.222, 1.098], [4.783, 1.074, 7.54], [8.091, 7.659, 6.297], [3.557, 5.57, 1.28], [3.153, 7.374, 8.551], [2.998, 4.888, 7.911], [0.72, 5.269, 8.241], [2.967, 5.963, 8.959], [7.57, 6.775, 5.355], [4.622, 6.546, 1.78], [3.872, 0.827, 8.768], [4.096, 4.196, 7.525], [7.105, 2.24, 5.137], [6.075, 7.529, 7.392], [3.902, 8.353, 0.241], [6.963, 2.281, 3.541], [3.682, 6.792, 4.951], [5.413, 4.271, 4.068], [6.49, 3.053, 7.605], [6.05, 6.215, 1.428], [3.307, 2.824, 5.641], [3.197, 5.598, 4.268], [3.864, 1.307, 2.22], [7.484, 0.633, 1.709], [6.533, 4.986, 2.091], [0.921, 6.181, 4.859], [2.384, 1.023, 8.339], [5.795, 0.01, 3.317], [6.99, 7.258, 1.944], [6.523, 5.215, 3.689], [7.263, 0.761, 7.064], [1.219, 4.233, 3.556], [8.781, 3.965, 3.555], [8.522, 5.965, 4.766], [1.378, 6.334, 0.09], [7.944, 4.932, 4.081], [3.848, 1.928, 4.581], [4.01, 4.66, 3.715], [7.004, 0.922, 5.669], [5.968, 3.578, 1.783], [2.332, 1.138, 2.086], [1.337, 7.778, 2.115], [5.338, 3.899, 8.356], [4.159, 3.697, 6.193], [2.727, 7.711, 5.503], [8.261, 4.915, 8.186], [4.357, 7.967, 1.464], [0.687, 1.013, 4.893], [5.036, 7.042, 5.174], [3.104, 8.894, 6.193], [6.656, 7.74, 3.352], [1.362, 7.359, 5.445], [1.789, 5.349, 4.203], [8.256, 2.856, 2.967], [1.46, 0.038, 0.023], [0.423, 8.094, 6.145], [8.027, 8.252, 8.789], [3.458, 3.626, 2.835], [4.435, 8.914, 2.584], [8.981, 0.485, 8.832], [3.655, 4.055, 1.34], [6.252, 1.538, 7.846], [1.73, 8.953, 1.479], [5.652, 3.039, 3.175], [1.298, 3.208, 7.076], [6.773, 1.001, 2.835], [0.7, 0.549, 6.377], [8.982, 2.663, 7.512], [4.839, 3.315, 0.77], [1.633, 4.541, 7.539], [4.479, 1.728, 0.885], [2.04, 3.353, 2.947], [1.748, 7.679, 8.384], [8.75, 1.195, 7.409], [0.123, 2.351, 1.829], [7.074, 8.417, 0.985], [7.347, 8.273, 7.421], [5.405, 4.127, 5.567], [1.007, 6.599, 1.47], [6.307, 6.637, 4.437], [1.541, 2.213, 2.304], [4.252, 2.39, 3.21], [7.964, 3.464, 7.941], [6.595, 3.387, 6.056], [2.204, 2.394, 6.426]], "H": [[6.283, 6.463, 7.33], [5.537, 5.145, 5.947], [0.649, 5.768, 2.052], [1.282, 7.788, 3.19], [1.553, 0.57, 4.422], [7.4, 4.112, 5.977], [5.546, 0.246, 4.336], [0.224, 3.219, 1.147], [8.544, 7.317, 8.919], [5.47, 1.316, 1.005], [3.757, 8.477, 3.328], [6.501, 1.396, 8.882], [4.346, 1.971, 7.129], [8.183, 2.432, 5.239], [6.075, 8.587, 0.611], [7.243, 0.113, 5.022], [2.758, 3.716, 0.817], [7.772, 5.258, 0.105], [6.816, 3.017, 1.389], [4.73, 1.485, 5.028], [6.164, 6.186, 0.353], [7.785, 5.49, 7.377], [0.795, 2.081, 4.784], [8.835, 0.664, 4.307], [2.74, 5.776, 1.973], [7.983, 6.828, 1.989], [7.629, 8.109, 3.684], [2.089, 2.014, 8.664], [4.586, 6.511, 2.855], [1.275, 7.628, 7.403], [7.586, 4.927, 1.83], [3.156, 1.118, 4.43], [5.798, 4.836, 8.63], [5.471, 7.683, 8.27]]}}, "structure_relaxed_by_dft": {"cubic_cell_side_angstrom": 8.985, "positions_angstrom": {"C": [[2.123, 0.932, 6.778], [4.41, 8.984, 6.574], [5.262, 7.948, 6.224], [8.891, 1.012, 1.249], [4.791, 1.065, 7.555], [8.084, 7.666, 6.285], [3.566, 5.573, 1.294], [3.166, 7.385, 8.577], [2.997, 4.907, 7.896], [0.72, 5.274, 8.262], [2.957, 5.966, 8.972], [7.565, 6.763, 5.361], [4.641, 6.537, 1.781], [3.876, 0.829, 8.775], [4.097, 4.21, 7.522], [7.127, 2.225, 5.127], [6.076, 7.521, 7.368], [3.931, 8.364, 0.248], [6.99, 2.272, 3.544], [3.669, 6.819, 4.932], [5.422, 4.26, 4.065], [6.489, 3.05, 7.603], [6.055, 6.201, 1.416], [3.311, 2.821, 5.641], [3.202, 5.626, 4.262], [3.835, 1.299, 2.204], [7.617, 0.551, 1.78], [6.538, 4.968, 2.086], [0.928, 6.173, 4.897], [2.388, 1.026, 8.334], [5.807, 0.004, 3.281], [7.005, 7.221, 1.946], [6.532, 5.209, 3.692], [7.255, 0.764, 7.046], [1.232, 4.259, 3.566], [8.799, 3.97, 3.562], [8.523, 5.951, 4.785], [1.407, 6.339, 0.103], [7.954, 4.926, 4.089], [3.836, 1.914, 4.58], [4.029, 4.674, 3.722], [6.898, 0.891, 5.646], [5.98, 3.557, 1.772], [2.287, 1.2, 2.064], [1.145, 7.822, 2.13], [5.342, 3.894, 8.35], [4.155, 3.7, 6.184], [2.716, 7.733, 5.479], [8.254, 4.928, 8.216], [4.361, 7.965, 1.472], [0.698, 1.017, 4.865], [5.03, 7.055, 5.155], [3.098, 8.915, 6.187], [6.656, 7.716, 3.349], [1.36, 7.372, 5.449], [1.797, 5.365, 4.235], [8.275, 2.858, 2.967], [1.438, 0.027, 8.937], [0.412, 8.109, 6.132], [8.037, 8.238, 8.762], [3.482, 3.641, 2.844], [4.42, 8.92, 2.589], [0.008, 0.474, 8.744], [3.67, 4.062, 1.346], [6.258, 1.534, 7.851], [1.356, 0.144, 1.476], [5.666, 3.009, 3.168], [1.277, 3.228, 7.043], [6.852, 0.971, 2.812], [0.691, 0.568, 6.354], [8.97, 2.679, 7.494], [4.846, 3.311, 0.767], [1.624, 4.558, 7.53], [4.481, 1.727, 0.888], [2.064, 3.421, 2.94], [1.773, 7.674, 8.38], [8.72, 1.207, 7.381], [0.163, 2.361, 1.833], [7.132, 8.39, 1.001], [7.339, 8.275, 7.411], [5.413, 4.119, 5.564], [1.026, 6.635, 1.507], [6.302, 6.623, 4.431], [1.565, 2.307, 2.285], [4.245, 2.382, 3.208], [7.959, 3.473, 7.946], [6.602, 3.375, 6.046], [2.194, 2.405, 6.42]], "H": [[6.276, 6.45, 7.299], [5.539, 5.143, 5.936], [0.715, 5.782, 2.097], [0.911, 7.856, 3.188], [1.539, 0.518, 4.401], [7.4, 4.108, 5.985], [5.594, 0.287, 4.308], [0.112, 3.14, 1.044], [8.569, 7.305, 8.851], [5.47, 1.31, 1.025], [3.745, 8.487, 3.341], [6.524, 1.398, 8.893], [4.351, 1.952, 7.129], [8.202, 2.392, 5.266], [6.125, 8.615, 0.664], [7.281, 0.104, 5.032], [2.765, 3.723, 0.833], [7.779, 5.247, 0.156], [6.823, 2.992, 1.365], [4.717, 1.44, 5.018], [6.172, 6.176, 0.339], [7.774, 5.529, 7.424], [0.862, 2.08, 4.733], [8.818, 0.695, 4.302], [2.775, 5.775, 2.014], [7.979, 6.757, 2.014], [7.619, 8.092, 3.691], [2.091, 2.013, 8.677], [4.625, 6.494, 2.858], [1.354, 7.568, 7.375], [7.591, 4.897, 1.832], [3.111, 1.133, 4.414], [5.815, 4.829, 8.624], [5.468, 7.662, 8.249]]}}, "run_times": ["melt and quenches on learned NEPs in LAMMPS, and an anneal on PET-MAD-S 1.6, 6 runs (121 to 122 atoms): 4,918 to 9,835 s each on 4 vCPUs (AMD EPYC, Intel Xeon).", "r²SCAN+rVV10 relaxation in VASP, 5 runs (121 to 122 atoms): 278 to 601 s each on 16 vCPUs (AMD EPYC, Intel Xeon).", "a step, with no result, 3 runs: 59 to 3,727 s each on 16 vCPUs (AMD EPYC, Intel Xeon).", "r²SCAN+rVV10 elastic constants in VASP, 4 runs (121 to 122 atoms): 488 to 860 s each on 16 vCPUs (AMD EPYC, Intel Xeon).", "HSE06 levels in VASP, 3 runs (121 to 122 atoms): 72 to 99 s each on 16 vCPUs (AMD EPYC, Intel Xeon).", "r²SCAN optical spectrum in VASP, 3 runs (121 to 122 atoms): 285 to 387 s each on 16 vCPUs (AMD EPYC, Intel Xeon).", "r²SCAN+rVV10 elastic constants in VASP, with no result: 375 s on 16 vCPUs (AMD EPYC)."]}